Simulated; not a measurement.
{"formula": "CrNi12Ga3", "space_group": "P4/mmm", "property": "electric field gradients and quadrupole couplings", "method": {"name": "r²SCAN", "program": "our DFT code", "known_error": "In our tests on 74 crystals, none a known magnet or with a U, 83 quadrupole couplings lay typically 10% from the measured ones, but small ones can be far off, and in four salts with nearly degenerate d orbitals Fe's Mössbauer splittings were mostly 1.6 to 3 times too large."}, "notes": ["The gradients are for atoms at rest. Vzz is the tensor's principal value of largest size. A coupling is the size of eQVzz/h, for the isotope's tabulated quadrupole moment Q (Stone, IAEA, INDC(NDS)-0833, 2021). A site's number counts its element's sites in the structure's order.", "The gradients are those of the magnetic state, whose order, uneven filling of the orbitals or slight distortion can give a site a gradient or an asymmetry that the structure's symmetry forbids. Where it makes a site's atoms differ, the largest is given. An NQR line leaves out the hyperfine field of that order, which would split it.", "The remaining notes are on the crystal's structure and ground state.", "r²SCAN can give a metal moments that are too large, or that the real one lacks, and can choose the wrong order."], "caution": "Some of these results are doubtful; see the notes after them.", "values": {"sites": {"Cr": {"Vzz_1e21_V_per_m2": 1.05, "asymmetry": 0.0, "isotope": "53Cr", "quadrupole_coupling_size_MHz": 3.82, "highest_NQR_line_MHz": 1.91}, "Ni1": {"Vzz_1e21_V_per_m2": -3.62, "asymmetry": 0.0, "isotope": "61Ni", "quadrupole_coupling_size_MHz": 14.2, "highest_NQR_line_MHz": 7.1}, "Ni2": {"Vzz_1e21_V_per_m2": -1.53, "asymmetry": 0.0, "isotope": "61Ni", "quadrupole_coupling_size_MHz": 5.99, "highest_NQR_line_MHz": 2.99}, "Ni3": {"Vzz_1e21_V_per_m2": -1.73, "asymmetry": 0.0, "isotope": "61Ni", "quadrupole_coupling_size_MHz": 6.77, "highest_NQR_line_MHz": 3.39}, "Ni4": {"Vzz_1e21_V_per_m2": -2.83, "asymmetry": 0.29, "isotope": "61Ni", "quadrupole_coupling_size_MHz": 11.1, "highest_NQR_line_MHz": 5.62}, "Ni5": {"Vzz_1e21_V_per_m2": -1.99, "asymmetry": 0.29, "isotope": "61Ni", "quadrupole_coupling_size_MHz": 7.81, "highest_NQR_line_MHz": 3.96}, "Ga1": {"Vzz_1e21_V_per_m2": -0.05, "asymmetry": 0.0, "Vzz_axis": "along c", "isotope": "69Ga", "quadrupole_coupling_size_MHz": 0.221, "highest_NQR_line_MHz": 0.11}, "Ga2": {"Vzz_1e21_V_per_m2": 0.06, "asymmetry": 0.0, "Vzz_axis": "along c", "isotope": "69Ga", "quadrupole_coupling_size_MHz": 0.241, "highest_NQR_line_MHz": 0.121}}}, "structure": {"cell": {"a": 3.535, "c": 14.108}, "sites": [["Cr", "1a", 0, 0, 0], ["Ni", "1c", 0.5, 0.5, 0], ["Ni", "1d", 0.5, 0.5, 0.5], ["Ni", "2h", 0.5, 0.5, 0.2489], ["Ni", "4i", 0, 0.5, 0.1233], ["Ni", "4i", 0, 0.5, 0.3746], ["Ga", "1b", 0, 0, 0.5], ["Ga", "2g", 0, 0, 0.2505]], "relaxed_in": "r²SCAN", "starting_structure": "a calculated one from the Alexandria database"}, "ground_state": {"method": "r²SCAN", "program": "our DFT code", "energy_above_hull_meV_per_atom": 0, "magnetic_order": "ferrimagnetic"}, "notes_on_the_results": {"notes": ["At Ga1, a coarser mesh of k-points changes the gradient by 33%.", "At Ga2, a coarser mesh of k-points changes the gradient by 12%.", "By Löwdin's projections, Ga1's p orbital along the axis of Vzz holds 0.87 electrons, and the two across it 0.87 each on average; Ga2's p orbital along the axis of Vzz holds 0.90 electrons, and the two across it 0.88 each on average. These counts move charge from anions to cations, so they compare only between sites with like neighbours, and to about 0.03 electron. In our tests an imbalance of under 0.2 electron followed the gradient poorly.", "The gradient at Ni1, Ni2, Ni3, Ni4 and Ni5 is less sure than the known error says. In our repeats of gradients over 0.3 × 10²¹ V/m² that passed our other checks, our DFT code's and VASP's sizes differed by over a quarter at 17 of 48 sites of Ni and 12 of 44 of Ir, against 4% of all others.", "At Cr, Ni1, Ni2, Ni3, Ni4 and Ni5, a coarser mesh of k-points may change the gradient by up to a quarter, or by 0.04 × 10²¹ V/m² where it is small."]}, "run_times": {"this_property": ["Our DFT code, r²SCAN single point with electric field gradients, 2 runs (16 atoms, spin-polarised): 46 s (484 k-points) and 88 s (1,014 k-points) on 16 vCPUs (AMD EPYC).", "Our DFT code, r²SCAN single point (16 atoms, 1,176 k-points, spin-polarised): 3.3 min on 16 vCPUs (Intel Xeon).", "Together these used 89 vCPU-minutes."]}}